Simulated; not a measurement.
{"formula": "Li6ZnI8", "space_group": "Fm-3m", "property": "electric field gradients and quadrupole couplings", "method": {"name": "r²SCAN+rVV10", "program": "dft", "known_error": "In our tests on 74 crystals, 83 quadrupole couplings of various elements lay typically 10% from the measured ones, and within 25% four times in five, though small ones can be far off."}, "notes": ["The gradients are for atoms at rest. Vzz is the tensor's principal value of largest size. A coupling is the size of eQVzz/h, for the isotope's tabulated quadrupole moment Q (Stone, IAEA, INDC(NDS)-0833, 2021). A site's number counts its element's sites in the structure's order.", "Spin–orbit coupling is left out, which can move the gradients at and beside I. In our tests it moved some heavy elements' by next to nothing, and Bi's in Bi₂Se₃ by over half.", "The remaining notes are on the crystal's structure and ground state.", "The gap of a halide in r²SCAN+rVV10 is typically 25 to 35% too narrow, by our tests.", "With spin–orbit coupling a gap in r²SCAN+rVV10 is usually too narrow, so it needn't be nearer the real one than the gap without."], "values": {"sites": {"Li": {"Vzz_1e21_V_per_m2": 0.0}, "Zn": {"Vzz_1e21_V_per_m2": 0.0}, "I1": {"Vzz_1e21_V_per_m2": 0.0}, "I2": {"Vzz_1e21_V_per_m2": 11.8, "asymmetry": 0.0, "Vzz_axis": "along ⟨100⟩ (towards a neighbouring Zn)", "isotope": "127I", "quadrupole_coupling_size_MHz": 196, "highest_NQR_line_MHz": 58.7}}}, "structure": {"cell": {"a": 11.858}, "sites": [["Li", "24d", 0, 0.25, 0.25], ["Zn", "4a", 0, 0, 0], ["I", "8c", 0.25, 0.25, 0.25], ["I", "24e", 0.2418, 0, 0]], "relaxed_in": "r²SCAN+rVV10", "starting_structure": "a calculated one from the Open Quantum Materials Database"}, "ground_state": {"method": "r²SCAN+rVV10", "program": "dft", "energy_above_hull_meV_per_atom": 24, "magnetic_order": "none"}, "notes_on_the_results": {"notes": ["By Löwdin's projections, I2's p orbital along the axis of Vzz holds 1.83 electrons, and the two across it 1.90 each on average. These counts move charge from anions to cations, so they compare only between sites with like neighbours, and to about 0.03 electron. In our tests an imbalance of under 0.2 electron followed the gradient poorly.", "At Li, Vzz is under 0.005 in size, and is counted as zero."]}, "run_times": {"this_property": ["r²SCAN+rVV10 single point with electric field gradients (15 atoms, 5×5×5 k-mesh): 22 s on 4 vCPUs (Intel Xeon).", "r²SCAN+rVV10 single point (15 atoms, 5×5×5 k-mesh): 41 s on 4 vCPUs (Intel Xeon).", "Together these used 4.2 vCPU-minutes."]}}